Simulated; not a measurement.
{"formula": "PrAuSb2", "space_group": "P4/nmm", "property": "relaxed structure and formation energy", "method": {"name": "r²SCAN+rVV10", "program": "our DFT code", "known_error": "On compounds with a large volume per atom in our tests, it missed measured formation enthalpies by 0.06 eV per atom and volumes by 1.7% on average. Its competing phases and elements may have used one too. Put on one zero, their energies agreed within 0.13 meV per atom in nine of ten, but about one magnetic run in fifty ended in another state."}, "notes": ["A learned potential took the relaxation's first steps, and DFT finished it. No distortion of lower symmetry was looked for, except any that an order of spins or orbitals brings, so the crystal may be unstable against one.", "The values with spin–orbit coupling rest on a further run, with no atom moved. All the others leave it out. The coupling's change in the states at the Fermi level is from a coarse mesh of k-points, which in our tests left it up to 0.06 per eV per atom off.", "The hull is built from a list of measured and predicted phases of these elements, in the same method. Most of those were relaxed by a learned potential and then loosely by DFT, which in a few left the potential's cell as it was.", "The states at the Fermi level are averaged over about 0.1 eV.", "A label such as Sb1 counts that element's sites, in the structure's order.", "The formation energy is relative to double hcp Pr, fcc Au and rhombohedral Sb.", "Our list of phases has no other structure of this formula, so none was compared.", "Pr is calculated as trivalent, with its 4f electrons held in the core, so their moment and levels are left out. Its PAW file is pslibrary's, regenerated with an added f projector that was set by agreement with VASP.", "Holding 4f in the core leaves false steps in formation energy from one lanthanide to the next. The energy above the hull mostly cancels these steps. A frozen 4f shell overstates the lanthanides' contraction. In our r²SCAN tests against measured cells, insulators' volumes were typically 2% too large with Pr or Nd and 1 to 2% too small with Dy to Tm, against 0.5% too large with Y, La or Lu.", "Its values with spin–orbit coupling are our DFT code's without it, plus the changes that VASP finds in r²SCAN, since our DFT code can't add it with our PAW files that hold 4f electrons in the core."], "values": {"formation_energy_eV_per_atom": -0.815, "energy_above_hull_meV_per_atom": 31, "band_gap_eV": 0.0, "states_at_fermi_level_per_eV_per_atom": 0.29, "unenhanced_sommerfeld_coefficient_mJ_per_K2_per_mol_of_atoms": 0.68, "density_g_per_cm3": 9.49, "volume_Å3_per_atom": 25.43, "magnetic_order_without_4f_moments": "none", "formation_energy_with_spin_orbit_eV_per_atom": -0.81, "band_gap_with_spin_orbit_eV": 0.0, "states_at_fermi_level_with_spin_orbit_per_eV_per_atom": 0.28, "dimensions_of_bonding": 3, "is_polar": false, "nearest_neighbours_Å": {"Au–Sb": 2.84, "Sb–Sb": 3.11, "Pr–Sb": 3.24}, "neighbours": {"Pr": "8 Sb (4 at 3.24 and 4 at 3.37 Å) and 4 Au at 3.48 Å [distorted cuboctahedron]", "Au": "4 Sb at 2.84 Å, 4 Au at 3.11 Å and 4 Pr at 3.48 Å", "Sb1": "4 Sb at 3.11 Å and 4 Pr at 3.37 Å", "Sb2": "4 Au at 2.84 Å and 4 Pr at 3.24 Å"}, "lowest_mixture_of_other_formulas": [{"formula": "Pr3Au3Sb4", "space_group": "I-43d", "share_of_atoms": 0.833, "formation_energy_eV_per_atom": -1.015, "structure_is_from": "the Materials Project"}, {"formula": "Sb", "share_of_atoms": 0.167}], "energy_above_that_mixture_meV_per_atom": 31}, "structure": {"origin_choice": 2, "cell": {"a": 4.403, "c": 10.494}, "sites": [["Pr", "2c", 0.25, 0.25, 0.2564], ["Au", "2a", 0.75, 0.25, 0], ["Sb", "2b", 0.75, 0.25, 0.5], ["Sb", "2c", 0.25, 0.25, 0.8286]], "relaxed_in": "r²SCAN+rVV10", "before_relaxation": {"source": "a calculated one from the Materials Project", "space_group": "P4/nmm", "origin_choice": 2, "cell": {"a": 4.466, "c": 10.423}, "sites": [["Pr", "2c", 0.25, 0.25, 0.2547], ["Au", "2a", 0.75, 0.25, 0], ["Sb", "2b", 0.75, 0.25, 0.5], ["Sb", "2c", 0.25, 0.25, 0.8238]]}}, "notes_on_the_results": {"notes": ["The relaxed crystal is itself among the listed phases, one from the Materials Project, and the Materials Project or the COD lists a sample in its space group.", "No lower state came from starting with parallel spins.", "Its electrons could fill whole bands, but these overlap the next by at least 1.29 eV."]}, "run_times": {"relaxation_and_ground_state": ["Our DFT code, r²SCAN+rVV10 single point, 5 runs (8 atoms): from 10 s (192 k-points, light settings) to 16 s (432 k-points) on 4 vCPUs (AMD EPYC), summing to 67 s.", "Our DFT code, r²SCAN+rVV10 relaxation (8 atoms, 196 k-points, 5 steps): 13 s on 16 vCPUs (AMD EPYC).", "Our DFT code, r²SCAN+rVV10 single point with band energies (8 atoms, 256 k-points, bands at 121 k-points): 13 s on 16 vCPUs (AMD EPYC)."]}}